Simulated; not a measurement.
{"formula": "Hg3AsSe4Br", "space_group": "P6_3mc", "property": "lattice thermal conductivity", "of": {"temperature_K": 300}, "method": {"name": "the phonons' Boltzmann equation with three-phonon, four-phonon and isotope scattering, and wave-like tunnelling between branches, on forces from r²SCAN+rVV10", "program": "The DFT code, phono3py 4.13 and FourPhonon 1.3, with our own scripts for the force constants", "known_error": "In our tests near 300 K, some in PBEsol, crystals that were too anharmonic for this method or had imaginary modes came out at 0.3 to 4 times the measured value."}, "notes": ["An element's sites are numbered in the order in which the structure lists them.", "Wavevectors q are in the reciprocal axes of the conventional cell.", "The values leave out spin–orbit coupling.", "The remaining notes are on the crystal's structure and ground state.", "The gap in r²SCAN+rVV10 is typically 20 to 30% too narrow, by our tests."], "caution": "Some of these results are doubtful; see the notes after them.", "values": {"conductivity_W_per_m_K": null}, "structure": {"cell": {"a": 7.768, "c": 9.442}, "sites": [["Hg", "6c", 0.4971, 0.5029, 0], ["As", "2a", 0, 0, 0.02], ["Se", "2b", "1/3", "2/3", 0.1422], ["Se", "6c", 0.1496, 0.8504, 0.3779], ["Br", "2b", "1/3", "2/3", 0.7182]], "relaxed_in": "r²SCAN+rVV10", "starting_structure": "a measured one from the Crystallography Open Database"}, "ground_state": {"method": "r²SCAN+rVV10", "program": "dft", "energy_above_hull_meV_per_atom": 0, "magnetic_order": "none"}, "notes_on_the_results": {"notes": ["The conductivity isn't settled, since at 300 K the calculated widths of its phonons are on average 10.4% of their frequencies, and we trust this perturbation theory only up to 8%. Without four-phonon scattering, whose calculated rates are unsure once they are so high, the mean width would be 5.0%. The fitted force constants give no imaginary phonon.", "The solution itself came to 0.31 W/(m K), as a mean over directions. That and the figures below may be far off, and count as no values. In our tests, crystals that were too anharmonic mostly came out at 0.4 to 0.9 times their measured conductivities, but CuI at 4 times. The force constants were fitted to the forces in 78 randomly displaced supercells, with Born charges found by perturbation theory with r²SCAN.", "By direction, the solution came to 0.37 W/(m K) in the plane of a and b, and 0.19 along c.", "The heat capacity is 1.46 MJ/(m³ K). In displacements as large as classical thermal motion's, the cubic forces are 22% of the harmonic ones. The strongest bonds set that figure, which says little of a loosely held atom. Over all the modes, most of which carry little heat, the phonons' widths are on average 10.4% of their frequencies, and would be 5.0% without four-phonon scattering. Four-phonon collisions make 43% of the scattering of those that carry the heat.", "Half of the heat is carried by phonons below 16 cm⁻¹, and nine tenths below 71, in a spectrum that reaches 273 and whose widest gap runs from 197 to 233. Half is carried by free paths of over 9.2 nm, in modes that hold 0.45% of the heat capacity. Half is carried by phonons that are faster than 1.2 km/s, and half by those that live longer than 8.8 ps. These medians follow whichever modes still carry the heat, so more scattering can raise them.", "By frequency, in steps of 20 cm⁻¹ from zero, the shares of the heat are 55, 29, 4, 2, 1, 0, 0, 1, 1 and 2%, with 4% above 200. By branch, counted from the lowest at each wavevector, the first 6 carry 27, 32, 2, 3, 4 and 1%, and the other 48 together 32%.", "These are the 8 modes with the largest shares of the heat on this mesh of 343 wavevectors, each with its number of equivalent wavevectors, its frequency, speed and lifetime, and their joint share: branch 2 at q = (1/7, 0, 0), ×6, 11 cm⁻¹, 1.5 km/s, 31 ps, 10.2%; branch 2 at q = (1/7, 0, 1/7), ×12, 13 cm⁻¹, 1.4 km/s, 22 ps, 9.6%; branch 1 at q = (1/7, 0, 1/7), ×12, 11 cm⁻¹, 1.2 km/s, 26 ps, 8.6%; branch 1 at q = (1/7, 0, 0), ×6, 9 cm⁻¹, 1.2 km/s, 37 ps, 8.1%; branch 1 at q = (0, 0, 1/7), ×2, 6 cm⁻¹, 1.2 km/s, 53 ps, 2.9%; branch 2 at q = (0, 0, 1/7), ×2, 6 cm⁻¹, 1.2 km/s, 53 ps, 2.9%; branch 2 at q = (1/7, 1/7, 1/7), ×12, 20 cm⁻¹, 1.2 km/s, 9.7 ps, 2.8%; branch 4 at q = (1/7, 0, 0), ×6, 22 cm⁻¹, 2.8 km/s, 2.0 ps, 2.3%. The modes nearest Γ also stand for the longer waves that the mesh misses, so their shares, and those of the lowest frequencies, depend on the mesh. The four-phonon rates are sampled at random, so the lifetime and share of a mode that is scattered mostly that way can be far off.", "It would be 87% higher without four-phonon scattering, 1% higher with one isotope of each element, and the same by relaxation times, which treat every collision as resisting the flow. The rise without four-phonon scattering is more than those collisions' share suggests, partly since it rests on modes with little other scattering, which are sampled coarsely. Tunnelling between modes gives 38% of it, or 0.12 W/(m K), which is left out of the shares of the heat above. Our own correction for the longest sound waves, which phono3py's mesh samples poorly, gives 12% of the conductivity. In grains of 100 nm, whose walls scatter every phonon, it is 0.28 W/(m K), or 90% as much. That includes 0.12 W/(m K) of tunnelling, which was calculated again with the walls' scattering added to the modes' widths. Of the heat in those grains, tunnelling aside, half is carried below 20 cm⁻¹ and nine tenths below 83, and the lowest three branches carry 53%. With tunnelling, the conductivity within such a grain is 0.33 W/(m K) along a, 0.33 along b and 0.16 along c. Tunnelling isn't calculated again for the mean values without four-phonon scattering and with one isotope of each element, but is held at 0.12 W/(m K).", "By the fitted force constants, the lowest optical mode at Γ is 20 cm⁻¹, with 93% of its kinetic energy on Hg; and the lowest mode of the waves that double the cell, at A, is 18 cm⁻¹, moving the atoms mostly perpendicular to c, with 79% of its kinetic energy on Hg and 14% on Se (11% on Se2). Under 40 cm⁻¹ the fit can be off by tens of cm⁻¹, and can hide a weak instability. A mode can be low because its atoms are heavy, so these shares needn't show which atom is held most loosely.", "At 300 K its phonons are strongly damped. Heat then also shifts their frequencies, which is left out, and can change the value by a third or more.", "A separate calculation of its harmonic spectrum, by frozen waves, found no imaginary mode at its own wavevectors."]}, "run_times": {"this_property": ["Drawing of randomly displaced supercells: 2 s on 4 vCPUs (AMD EPYC).", "r²SCAN+rVV10 single point, 82 runs: from 12 s (54 atoms, 6 k-points) to 70 s (90 atoms, 9 k-points) on 16 vCPUs, summing to 46 min.", "r²SCAN DFPT permittivity and Born charges with their ground state (18 atoms, 48 k-points, 100-point k-mesh for the density and further k-points of its own for the field's response): 75 s on 16 vCPUs (AMD EPYC).", "phono3py and FourPhonon, phonon Boltzmann transport with three-phonon scattering and randomly sampled four-phonon processes, after a fit of force constants to given forces (18 atoms, 343 three-phonon q-points): 3.8 min on 16 vCPUs (AMD EPYC).", "Together these used 14 vCPU-hours."]}}